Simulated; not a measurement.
{"molecule": "Ga(dmae)", "what": "How (2-dimethylaminoethoxo)gallium ionises, takes up an electron and breaks into ions, in the gas", "formula": "C4H10GaNO", "ligands": {"dmae": "2-dimethylaminoethoxo"}, "about": "Each species is calculated as one molecule in vacuum, in its lowest form found. Molecules are chosen to fill series, and some have never been made.", "series": ["The ions of M(dmae), in the gas", "The ions of GaX, in the gas", "The ions of GaMeₙ(dmae), in the gas", "Ions by the loss of dmae from M(dmae), in the gas", "Ions by the loss of X from GaX, in the gas", "Ions by the loss of dmae from GaMeₙ(dmae), in the gas"], "method": {"program": "PySCF 2.15.1, with density fitting. Our own code converges most of its orbitals, by direct minimisation, moves the atoms, and does some of its sums in a faster order.", "structures": "Relaxed in ωB97X-D3(BJ) and def2-TZVP (def2-SVP on C and H past 12 atoms), with core potentials beyond Kr, and with diffuse s and p functions for an anion. Differences of its forces gave the harmonic vibrations. Hirshfeld's charges and spins rest on spherical, spin-restricted Hartree–Fock atoms in their ground configurations, with fractional fillings.", "search": "A neutral's shapes, conformers and spins were searched with the learned potential OrbMol-v2, and then with DFT. Each ion was relaxed in its likely spins, first in def2-SVP, from the neutral's structure, from forms that the potential proposed and, with up to 8 atoms, from stretched and bent ones. It's the lowest form that any start reached, even if its bonds changed. Other isomers weren't searched for, and may lie lower. dmae⁺ was also given a start with a hydrogen moved on to its N. For dmae⁺, a low form with other bonds that the search had passed over was then tried in ωB97M-V. Whatever its spin, such a further form is given only if, with the shared terms, it's over 0.05 eV below the first in ωB97M-V, and below it in another functional too.", "energies": "Differences of single points on those structures, with all electrons and scalar relativity (X2C), in x2c-TZVPPall with diffuse s, p and d functions (on H, x2c-TZVPall with a diffuse s). Each electronic state is the lowest found in ωB97X-D3(BJ), and the other methods start from it. Open shells are unrestricted, and so is a singlet where that was found to lower it. The main method is ωB97M-V, whose VV10 term is added after convergence, and B2GP-PLYP is a double hybrid. Each species has the spin that is lowest in ωB97M-V, unless all three other functionals put another lower. PBE0, and r²SCAN more so, tend to spread a hole or an extra electron too widely, which makes such ions too stable. An anion counts only if it holds its electron, in ωB97M-V and at its own structure, since the energy of one that doesn't depends on the basis.", "CCSD(T)": "On BHandHLYP's determinant of the same state, in x2c-QZVPPall with diffuse s to f functions (on H, x2c-TZVPPall with diffuse s and p). The empty orbitals are cut to the natural ones with fillings over about 10⁻⁴, and MP2 adds the rest. The valence is correlated, with the outer core of groups 1 to 12 and the filled d shell of groups 13 and 14. It isn't extrapolated to a complete basis.", "shared_terms": "Every method's value includes the same spin–orbit shift, from two-component X2C with Boettger's screening, in a split-valence basis, with 30% exact and 70% non-collinear Slater exchange, whose spin part is scaled where a transition metal's spin would otherwise change. In tests that scaling itself lowered a state by up to 0.14 eV (2% of an ionisation energy), and which states had it isn't recorded. The shift can also miss much of a degenerate level's lowering, which matters most in small radicals of heavy metals. Adiabatic values and thresholds are for 0 K, with the same unscaled zero-point energies. Vertical ones have none. An affinity is positive where the anion lies below the neutral.", "neutrals_whose_search_was_refined_in_PBE0-D3(BJ)_in_dft": ["Ga(dmae)", "dmae"]}, "checks_against_measurements": ["On 58 measured vertical ionisation energies of main-group molecules (all closed-shell, and mostly halides, hydrides and organics), ωB97M-V is off by a mean of 0.14 eV (1.3%), which passes the limit of 3% that was set beforehand, as do its trends. It had no case like this one, so this counts as unchecked.", "On 34 measured adiabatic ionisation energies of main-group molecules (mostly small hydrides, halides and alkyls, and none of Ga, In, Sn or Zn), ωB97M-V is off by a mean of 0.16 eV (1.6%), which passes the limit of 3% that was set beforehand, as do its trends. It had no case like this one, so this counts as unchecked.", "On 16 measured thresholds of dissociative ionisation (of halomethanes, three hydrides and three carbonyls), ωB97M-V is off by a mean of 0.25 eV (2.1%), which passes the limit of 3% that was set beforehand, as do its trends. It had no case like this one, so this counts as unchecked.", "Vertical affinities and the other thresholds have no check of their own."], "check_of_the_search": "120 of these molecules, of up to 25 atoms, were drawn at random and calculated again from other starts, with twice the search. Of 63 main-group ones, 59 kept their ionisation energies and adiabatic affinity within 0.05 eV (about 0.5% of an ionisation energy), and in 1 a value changed by over 0.2 eV or only one search found the ion. Of 57 with a transition metal, 54 kept their ionisation energies and adiabatic affinity within 0.05 eV (about 0.5% of an ionisation energy), and in none a value changed by over 0.2 eV or only one search found the ion.", "check_in_a_second_code": "Psi4 1.11 repeated ωB97M-V's single points for 56 small molecules drawn at random, from its own first guess and with no search for the electronic state. Of 99 adiabatic ionisation energies and affinities, 88 agree within 0.02 eV (about 0.2% of an ionisation energy, or 1% of an affinity), and 9 differ by over 0.1 eV. In 8 of those Psi4's total energies are the higher, as they would be if it stopped in a higher state. The median difference is 0.3 meV. ", "doubts": ["One determinant may give only part of the spin–orbit lowering of the free Ga⁻, so thresholds that produce it may be too high."], "ionisation": {"vertical_ionisation_energy": {"eV": {"ωB97M-V": 7.97, "PBE0-D3(BJ)": 7.74, "r²SCAN-D4": 7.68, "B2GP-PLYP-D3(BJ)": 7.85, "CCSD(T)": 7.99}, "agreement": "They agree on its sign, and span 0.31 eV (4% of ωB97M-V's).", "of_which_eV": {"spin–orbit": 0.0}}, "adiabatic_ionisation_energy": {"eV": {"ωB97M-V": 7.59, "PBE0-D3(BJ)": 7.44, "r²SCAN-D4": 7.38, "B2GP-PLYP-D3(BJ)": 7.46, "CCSD(T)": 7.54}, "agreement": "They agree on its sign, and span 0.21 eV (3% of ωB97M-V's).", "of_which_eV": {"zero-point": 0.04, "spin–orbit": 0.0}}, "the_ion's_relaxation_from_the_neutral's_structure_in_ωB97M-V_eV": -0.43, "the_orbital_that_is_emptied_in_ωB97M-V": {"percent_on": {"Ga 4s": 41, "Ga 4p": 18, "O 2p": 16, "N 2p": 11, "C 2p": 5}, "rms_radius_Å": 2.0, "without_that_electron_it_is_a": "doublet"}}, "attachment": {"notes": ["At the neutral's structure, Ga(dmae)⁻ isn't bound in these calculations, so no vertical affinity is given.", "No form of Ga(dmae)⁻ was found that holds its electron and lies less than 1 eV above Ga(dmae), in ωB97X-D3(BJ) and without zero-point energy.", "With its dipole of 4.3 D in ωB97M-V, the neutral may hold an electron very weakly at its own structure, farther out than these bases reach."]}, "breaking": {"a_threshold_is": "The least energy that an electron has to bring, for two parts at rest in their lowest forms. An ion can appear later than that, since no barrier or rate of breaking is calculated, and attachment happens only at the molecule's resonances, which aren't calculated either. A negative threshold means that the step gives out energy. To break a bond into neutrals or an ion pair, an electron usually has to excite the molecule first, which can take several eV more than the energy given. Only the breaks that are listed were calculated, and another, such as one within a ligand or the loss of H2 or HX, may need less.", "breaks": [{"parts": [{"species": "Ga", "name": "gallium atom", "spins": {"Ga": "doublet", "Ga⁺": "singlet", "Ga⁻": "triplet"}, "in_ωB97M-V_eV": {"adiabatic ionisation energy": 5.92, "adiabatic electron affinity": 0.18}}, {"species": "dmae", "name": "2-dimethylaminoethoxyl radical", "spins": {"dmae": "doublet", "dmae⁺": "singlet", "dmae⁻": "singlet"}, "in_ωB97M-V_eV": {"adiabatic ionisation energy, to dmae⁺ (rearranged)": 4.69, "adiabatic electron affinity": 1.74}, "notes": ["dmae⁺ has 1 stretched or broken C–H bond (2.31 Å) and 1 new N–H contact at a bonding distance (1.03 Å).", "In the search's def2-SVP, the lowest form with the neutral's bonds is a triplet 3.1 eV higher, which may not be a minimum."]}], "thresholds": [{"bond dissociation energy at 0 K": "Ga(dmae) → Ga + dmae", "eV": {"ωB97M-V": 4.39, "PBE0-D3(BJ)": 4.2, "r²SCAN-D4": 4.16, "B2GP-PLYP-D3(BJ)": 4.62, "CCSD(T)": 4.56}, "agreement": "They agree on its sign, and span 0.46 eV (10% of ωB97M-V's).", "of_which_eV": {"zero-point": -0.1, "spin–orbit": -0.07}}, {"dissociative ionisation": "e⁻ + Ga(dmae) → Ga⁺ + dmae + 2 e⁻", "eV": {"ωB97M-V": 10.3, "PBE0-D3(BJ)": 10.24, "r²SCAN-D4": 10.32, "B2GP-PLYP-D3(BJ)": 10.57, "CCSD(T)": 10.53}, "agreement": "They agree on its sign, and span 0.33 eV (3% of ωB97M-V's).", "of_which_eV": {"zero-point": -0.1, "spin–orbit": 0.0}, "dissociation_energy_of_Ga(dmae)⁺_into_these_in_ωB97M-V_eV": 2.72}, {"dissociative ionisation": "e⁻ + Ga(dmae) → Ga + dmae⁺ (rearranged) + 2 e⁻", "eV": {"ωB97M-V": 9.07, "PBE0-D3(BJ)": 9.1, "r²SCAN-D4": 9.23, "B2GP-PLYP-D3(BJ)": 9.18, "CCSD(T)": 9.16}, "agreement": "They agree on its sign, and span 0.16 eV (2% of ωB97M-V's).", "of_which_eV": {"zero-point": 0.03, "spin–orbit": -0.07}, "dissociation_energy_of_Ga(dmae)⁺_into_these_in_ωB97M-V_eV": 1.49}, {"dissociative attachment": "e⁻ + Ga(dmae) → Ga⁻ + dmae", "eV": {"ωB97M-V": 4.21, "PBE0-D3(BJ)": 3.87, "r²SCAN-D4": 3.74, "B2GP-PLYP-D3(BJ)": 4.45, "CCSD(T)": 4.31}, "agreement": "They agree on its sign, and span 0.71 eV (17% of ωB97M-V's).", "of_which_eV": {"zero-point": -0.1, "spin–orbit": -0.02}}, {"dissociative attachment": "e⁻ + Ga(dmae) → Ga + dmae⁻", "eV": {"ωB97M-V": 2.65, "PBE0-D3(BJ)": 2.64, "r²SCAN-D4": 2.66, "B2GP-PLYP-D3(BJ)": 2.8, "CCSD(T)": 2.72}, "agreement": "They agree on its sign, and span 0.16 eV (6% of ωB97M-V's).", "of_which_eV": {"zero-point": -0.15, "spin–orbit": -0.07}}, {"ion pair": "e⁻ + Ga(dmae) → Ga⁺ + dmae⁻ + e⁻", "eV": {"ωB97M-V": 8.57, "PBE0-D3(BJ)": 8.68, "r²SCAN-D4": 8.82, "B2GP-PLYP-D3(BJ)": 8.75, "CCSD(T)": 8.7}, "agreement": "They agree on its sign, and span 0.25 eV (3% of ωB97M-V's).", "of_which_eV": {"zero-point": -0.15, "spin–orbit": 0.0}}]}], "notes": ["In ωB97M-V the lowest dissociative ionisation here is e⁻ + Ga(dmae) → Ga + dmae⁺ (rearranged) + 2 e⁻, at 9.07 eV. It's the lowest in the other methods too.", "Of the thresholds given, the lowest whose ion keeps its own bonds is e⁻ + Ga(dmae) → Ga⁺ + dmae + 2 e⁻, at 10.30 eV.", "In ωB97M-V the lowest dissociative attachment here is e⁻ + Ga(dmae) → Ga + dmae⁻, at 2.65 eV. It's the lowest in the other methods too."]}, "structures": [{"species": "Ga(dmae)", "spin": "singlet", "in_ωB97X-D3(BJ)": {"parts": [{"part": "Ga", "count": 1, "Hirshfeld_charge_e": 0.14}, {"part": "dmae", "count": 1, "distances_Å": {"Ga–O": 1.862, "Ga–N": 2.373}, "Hirshfeld_charge_e": -0.14}], "angles_degrees": {"N–Ga–O": [79]}, "zero_point_energy_eV": 3.95, "atoms_Å": "Ga 0.000 0.000 0.000; O -0.755 -0.375 -1.661; C -0.438 -1.527 -2.382; C 0.939 -2.057 -1.977; N 1.070 -2.055 -0.515; C 0.242 -3.076 0.125; C 2.459 -2.142 -0.074; H -0.421 -1.322 -3.470; H -1.206 -2.314 -2.232; H 1.128 -3.064 -2.398; H 1.710 -1.375 -2.371; H 0.550 -4.098 -0.167; H 0.326 -2.981 1.218; H -0.812 -2.933 -0.151; H 2.925 -3.103 -0.365; H 3.040 -1.320 -0.517; H 2.504 -2.045 1.021"}}, {"species": "Ga(dmae)⁺", "spin": "doublet", "⟨S²⟩_in_ωB97M-V": 0.75, "starts_relaxed": {"by the learned potential": 14, "by DFT": 2}, "in_ωB97X-D3(BJ)": {"parts": [{"part": "Ga", "count": 1, "Hirshfeld_charge_e": 0.65, "Hirshfeld_spin": 0.76}, {"part": "dmae", "count": 1, "distances_Å": {"Ga–O": 1.785, "Ga–N": 2.074}, "Hirshfeld_charge_e": 0.35, "Hirshfeld_spin": 0.24}], "angles_degrees": {"N–Ga–O": [91]}, "zero_point_energy_eV": 3.992, "atoms_Å": "Ga 0.000 0.000 0.000; O -0.844 -0.077 -1.571; C -0.549 -1.277 -2.283; C 0.808 -1.847 -1.851; N 0.937 -1.815 -0.361; C 0.129 -2.886 0.280; C 2.353 -1.900 0.071; H -0.507 -1.045 -3.358; H -1.362 -2.006 -2.128; H 0.949 -2.878 -2.212; H 1.617 -1.221 -2.257; H 0.509 -3.872 -0.029; H 0.202 -2.799 1.372; H -0.924 -2.801 -0.024; H 2.788 -2.856 -0.259; H 2.928 -1.074 -0.369; H 2.407 -1.838 1.167"}}], "run_times": ["ωB97X-D3(BJ) relaxations of a neutral species, with its vibrations, and its single points in four functionals and with spin–orbit coupling, and its ions at that structure, its Hartree–Fock orbitals and its dipole in small fields, in PySCF, 2 runs (16 to 17 atoms): 694 to 739 s each on 8 vCPUs (AMD EPYC).", "CCSD(T) in a quadruple-zeta basis, in PySCF, 3 runs (17 atoms): 752 to 4,091 s each on 32 vCPUs (AMD EPYC).", "search over the ions' shapes, conformers and spins, with the learned potential OrbMol-v2, 2 runs (16 to 17 atoms): 40 to 144 s each on 4 vCPUs (AMD EPYC).", "ωB97X-D3(BJ) relaxations of a cation, with its vibrations, and its single points in four functionals and with spin–orbit coupling, in PySCF, 2 runs (16 to 17 atoms): 469 to 584 s each on 8 vCPUs (AMD EPYC, Intel Xeon).", "ωB97X-D3(BJ) relaxations of an anion, in PySCF (17 atoms): 398 s on 8 vCPUs (AMD EPYC).", "ωB97X-D3(BJ) relaxations of a neutral species, with its vibrations, and its single points in four functionals and with spin–orbit coupling, and its ions at that structure, its Hartree–Fock orbitals and its dipole in small fields, in PySCF (1 atoms): 36 s on 4 vCPUs (AMD EPYC).", "CCSD(T) in a quadruple-zeta basis, in PySCF, 3 runs (1 atoms): 9 to 18 s each on 4 vCPUs (AMD EPYC).", "ωB97X-D3(BJ) relaxations of a cation, with its vibrations, and its single points in four functionals and with spin–orbit coupling, in PySCF (1 atoms): 10 s on 4 vCPUs (AMD EPYC).", "ωB97X-D3(BJ) relaxations of an anion, with its vibrations, and its single points in four functionals and with spin–orbit coupling, in PySCF (1 atoms): 19 s on 4 vCPUs (AMD EPYC).", "CCSD(T) in a quadruple-zeta basis, in PySCF, 6 runs (16 atoms): 295 to 1,180 s each on 16 vCPUs (AMD EPYC, Intel Xeon).", "ωB97X-D3(BJ) relaxations of an anion, with its vibrations, and its single points in four functionals and with spin–orbit coupling, in PySCF (16 atoms): 386 s on 8 vCPUs (AMD EPYC).", "ωB97X-D3(BJ) relaxations of a cation, with a single point in ωB97M-V, in PySCF (16 atoms): 28 s on 4 vCPUs (AMD EPYC)."]}